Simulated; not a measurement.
{"formula": "Sc2Mn4Zn3C3", "space_group": "C2/c", "property": "relaxed structure and formation energy", "method": {"name": "r²SCAN", "program": "dft", "known_error": "On magnetic metals in our tests, it missed measured formation enthalpies by 0.08 eV per atom and volumes by 2% on average. Its competing phases and elements may have used any of our builds. Put on one zero, their energies agreed within 0.13 meV per atom in nine of ten, but about one magnetic run in fifty ended in another state."}, "notes": ["A learned potential took the relaxation's first steps, and DFT finished it. No distortion of lower symmetry was looked for, except any that an order of spins or orbitals brings, so the crystal may be unstable against one.", "The hull is built from a list of measured and predicted phases of these elements, in the same method. Most of those were relaxed by a learned potential and then loosely by DFT, which in a few left the potential's cell as it was.", "In our tests the cohesive energies of 22 transition metals missed by 0.4 eV per atom on average, and a compound carries its elements' errors in proportion.", "The states at the Fermi level are averaged over about 0.1 eV.", "A label such as Mn1 counts that element's sites, in the structure's order.", "Our list of phases has no other structure of this formula, so none was compared.", "r²SCAN can give a metal moments that are too large, or that the real one lacks, and can choose the wrong order."], "structure": {"cell": {"a": 8.944, "b": 5.166, "c": 13.119, "beta": 103.59}, "sites": [["Sc", "8f", 0.0418, 0.0814, 0.8861], ["Mn", "8f", 0.1086, 0.4065, 0.075], ["Mn", "8f", 0.2298, 0.4209, 0.425], ["Zn", "4e", 0, 0.43, 0.25], ["Zn", "8f", 0.2437, 0.1581, 0.2511], ["C", "4c", 0.25, 0.25, 0], ["C", "8f", 0.0881, 0.2643, 0.4998]], "relaxed_in": "r²SCAN", "before_relaxation": {"source": "a calculated one from the Open Quantum Materials Database", "space_group": "C2/c", "cell": {"a": 8.895, "b": 5.147, "c": 12.981, "beta": 103.52}, "sites": [["Sc", "8f", 0.0399, 0.0794, 0.8849], ["Mn", "8f", 0.1065, 0.4029, 0.0711], ["Mn", "8f", 0.2338, 0.4228, 0.4293], ["Zn", "4e", 0, 0.4239, 0.25], ["Zn", "8f", 0.2473, 0.1618, 0.2509], ["C", "4c", 0.25, 0.25, 0], ["C", "8f", 0.0886, 0.266, 0.4998]]}}, "values": {"formation_energy_eV_per_atom": -0.326, "energy_above_hull_meV_per_atom": 0, "cohesive_energy_eV_per_atom": 4.35, "band_gap_eV": 0.0, "states_at_fermi_level_per_eV_per_atom": 0.6, "unenhanced_sommerfeld_coefficient_mJ_per_K2_per_mol_of_atoms": 1.41, "density_g_per_cm3": 6.11, "volume_Å3_per_atom": 12.27, "magnetic_order": "antiferromagnetic", "kind_of_order_is_decided_in_this_method": true, "net_moment_μB_per_formula_unit": 0.0, "dimensions_of_bonding": 3, "is_polar": false, "nearest_neighbours_Å": {"Mn–C": 1.95, "Sc–C": 2.27, "Zn–Zn": 2.58}, "neighbours": {"Sc": "3 C (1 at 2.27 and 2 at 2.30 Å), 8 Mn at 2.94 to 3.07 Å, 6 Zn at 3.02 to 3.22 Å and 2 Sc at 3.35 and 3.47 Å", "Mn1 and Mn2": "3 C at 1.95 Å, 5 Mn at 2.60 to 3.03 Å, 3 Zn at 2.67 to 2.70 Å and 4 Sc at 2.94 to 3.07 Å", "Zn1 and Zn2": "4 Zn at 2.58 to 2.59 Å, 4 Mn at 2.67 to 2.70 Å and 4 Sc at 3.02 to 3.22 Å", "C1 and C2": "4 Mn at 1.95 Å and 2 Sc at 2.27 to 2.30 Å [CMn₄Sc₂ octahedron, angles 84 to 102°]"}, "lowest_mixture_of_other_formulas": [{"formula": "Sc3MnC4", "space_group": "Immm", "share_of_atoms": 0.444, "formation_energy_eV_per_atom": -0.554, "structure_is_by_analogy": true}, {"formula": "MnZn", "space_group": "Pm-3m", "share_of_atoms": 0.333, "formation_energy_eV_per_atom": -0.111, "structure_is_from": "the Materials Project"}, {"formula": "Mn3ZnC", "space_group": "Pm-3m", "share_of_atoms": 0.139, "formation_energy_eV_per_atom": -0.117, "structure_is_from": "the Materials Project"}, {"formula": "MnZn2", "space_group": "P6_3/mmc", "share_of_atoms": 0.083, "formation_energy_eV_per_atom": -0.105, "structure_is_by_analogy": true}], "energy_above_that_mixture_meV_per_atom": -18}, "notes_on_the_results": {"notes": ["Through its 3 C, Sc shares edges with 1 Sc and 2 Mn, and corners with 1 Sc (Sc–C–Sc 180°) and 8 Mn. Through its 3 C, each Mn shares edges with 1 Sc and 2 Mn, and corners with 4 Sc and 5 Mn (Mn–C–Mn 96 to 180°). That count leaves out Zn.", "The formation energy is relative to hcp Sc (ferromagnetic in r²SCAN, unlike the real metal; the moments lower that metal by about 40 meV per Sc atom), antiferromagnetic δ-Mn (lower in r²SCAN than its usual form), hcp Zn and graphite.", "The relaxed crystal is itself among the listed phases, one from OQMD."]}, "run_times": {"relaxation_and_ground_state": ["The learned potential PET-OMat, first guess at the structure, which DFT may not use (24 atoms): 8 s on 4 vCPUs (Intel Xeon).", "r²SCAN single point (24 atoms, 36 k-points, spin-polarised): 43 s on 4 vCPUs (Intel Xeon).", "r²SCAN single point, 65 runs: from 13 s (24 atoms, 120 k-points, light settings) to 5.8 min (24 atoms, 320 k-points, spin-polarised) on 16 vCPUs, summing to 63 min.", "r²SCAN relaxation, 6 runs (24 atoms): from 28 s (144 k-points, spin-polarised, 7 steps) to 5.4 min (147 k-points, spin-polarised, 6 steps) on 16 vCPUs, summing to 12 min.", "r²SCAN single point with band energies (24 atoms, 300 k-points, bands at 201 k-points, spin-polarised): 2.9 min on 16 vCPUs (Intel Xeon).", "Together these used 21 vCPU-hours."]}}